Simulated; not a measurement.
{"material": "amorphous SiO₂/largely crystalline HfO₂ with an oxide layer of 75% Ge and 25% Ti", "family": "dipole layers between amorphous silica and largely crystalline hafnia", "design": {"dopant": "Ge", "codopant": "Ti", "share": 25}, "added_cations_1e14_per_cm2": {"Ge": 5.44, "Ti": 1.81}, "method": "Learned potentials made this structure. NEP89 quenched the two films, and PET-MAD relaxed them, and then, with every mass set to 25 u, melted the middle of the stack at 5000 K, held it at 3200 K for 4.5 ps, cooled it to 1400 K in 9 ps and then to 100 K, and relaxed it. r²SCAN at 500 eV (PAW, Γ point, dipole correction) then relaxed it for up to 12 steps, towards 0.12 eV/Å. Atoms tagged 0 stayed where the potentials put them, and those tagged 2 moved as one body. The undoped stacks' and crystalline oxides' values were calculated beforehand in the DFT code, with the same PAW files. A threshold shift is the vacuum step of a blank, which is the same stack with a layer of HfO₂, less this stack's.", "check_against_measurements": "This method missed its check: for six elements, differences between mean shifts were 0.32 V off, where 0.25 was allowed and predicting no change gives 0.44. That supports a large change's direction, and not its size. The other quantities are unchecked. No measured shift was compared for Ge. Measured with Ti alone, in other stacks: about +0.25 V for 1 nm of its oxide (Maeng et al., Applied Physics Letters 96, 082905, 2010).", "limits": "There is no silicon channel, gate metal or fixed charge, and the layer was put at the interface by hand. The potentials have no explicit long-range electrostatics. PET-MAD's energies favour large dipoles more than r²SCAN's do, so it probably exaggerates differences between layers. The slab's free faces can set its gap. The melt's height is fixed by an assumed volume for each oxide, which the added thickness mostly repeats.", "note": "This is one small glass. Its step scatters from glass to glass by 0.6 to 1.2 V, depending on the layer, so only the mean of many is a prediction. A state's shares are as the DFT code divides it among the atoms, and another division would give other shares.", "zero_of_the_shifts": "The blank only adds HfO₂ to HfO₂, which should shift nothing, yet its vacuum step lies 0.26 ± 0.05 V from that of the stack with no layer, for an unknown cause. So the zero of these shifts is unsure by about that much, and those from the blank were mostly more negative than the measured ones. This layer's mean shift is negative from the blank and positive from the stack with no layer, so the calculation doesn't show which way it moves a threshold.", "threshold_shift_of_all_cells_V": {"mean": -0.03, "standard_error": 0.064, "cells": 124, "mean_from_the_stack_with_no_layer": 0.237}, "r2SCAN": {"vacuum_step_hafnia_less_silica_eV": -1.602, "slab_gap_eV": 3.546, "highest_filled_state_shares": {"O": 0.95, "Si": 0.01, "Hf": 0.04, "Ti": 0.0, "Ge": 0.0}, "lowest_empty_state_shares": {"O": 0.21, "Si": 0.01, "Hf": 0.03, "Ti": 0.75, "Ge": 0.01}, "threshold_shift_V": -0.304, "largest_force_left_eV_per_angstrom": 0.069, "dopants": {"Ge": {"effective_coordination_number": 4.1, "oxygen_bond_angstrom": 1.77, "share_of_its_oxygens_on_Si": 0.38, "share_of_its_oxygens_on_Hf": 0.54}, "Ti": {"effective_coordination_number": 4.14, "oxygen_bond_angstrom": 1.859, "share_of_its_oxygens_on_Si": 0.25, "share_of_its_oxygens_on_Hf": 0.62}}, "Si_O_Si_bridges": 39, "oxygens_on_one_Si": 18, "O_O_bonds": 0}, "structure_from_the_learned_potentials": {"cell_angstrom": [10.5, 10.5, 29.0], "elements": "O O O O O Si O Si O O O O Si O Si O Si O Si O O O O Si O Si Si Si O Si O O O Si O Si Si O Si Si O O Si O O Si O Si O O O O O O O Si Si O O O O Si O O O O O O Si O O Si O Hf O O O O Hf Hf O O Hf O O Hf O O Hf O Hf O O O O O Hf O Hf O O O O O O O Hf O O O Hf Hf Hf O O Hf O Hf Hf O O O Hf Hf Hf O O O O O O Hf Hf Hf O O Hf O O O O O O Hf Ti O O O O Ge Ge O Ge O O O Ge O Ge O O Ge O O O O O Ti", "tags": "000101110101011001100000000101101110000000101101110011000101111110111101122221211211221121212222121122221221211221121212221111222112111211111212111111111111111111111111", "positions_angstrom": [[1.98, 3.914, 7.956], [7.871, 2.614, 8.073], [5.545, 5.747, 6.578], [7.002, 9.428, 10.139], [4.013, 0.08, 5.997], [1.684, 1.083, 12.128], [3.467, 5.428, 9.987], [1.451, 3.876, 13.284], [9.98, 6.447, 5.196], [1.86, 1.818, 16.268], [4.756, 4.007, 8.345], [6.769, 9.582, 14.979], [0.583, 4.335, 8.685], [4.823, 8.002, 10.438], [3.412, 8.321, 11.223], [0.914, 9.46, 8.935], [7.845, 2.907, 6.458], [0.992, 2.431, 12.684], [2.021, 10.497, 9.519], [8.814, 4.104, 5.937], [8.344, 1.584, 5.623], [6.611, 7.559, 8.255], [1.002, 4.284, 5.542], [5.262, 9.753, 6.614], [1.362, 9.98, 6.421], [8.335, 0.04, 6.145], [10.143, 5.045, 6.036], [1.957, 6.289, 19.036], [5.351, 8.254, 5.99], [5.944, 3.82, 13.928], [1.159, 10.221, 12.867], [2.798, 0.661, 8.249], [0.147, 4.629, 13.849], [8.023, 9.822, 13.971], [3.286, 1.155, 12.34], [9.176, 7.733, 5.834], [5.084, 4.227, 6.776], [10.095, 8.07, 7.131], [2.203, 3.553, 6.368], [0.196, 9.522, 7.486], [6.27, 3.27, 6.208], [4.989, 9.603, 8.201], [4.596, 1.977, 11.917], [9.394, 0.018, 7.4], [8.522, 1.236, 10.232], [4.633, 4.347, 9.888], [2.123, 1.965, 6.063], [2.129, 5.669, 10.833], [5.701, 1.06, 11.186], [6.019, 4.994, 10.375], [6.756, 10.362, 6.485], [8.835, 9.25, 5.216], [2.183, 7.276, 11.022], [3.343, 8.443, 12.941], [10.26, 2.956, 8.858], [2.582, 0.539, 6.65], [6.294, 7.138, 6.707], [3.004, 9.69, 10.501], [7.734, 7.048, 6.026], [6.92, 4.316, 12.74], [8.34, 3.811, 10.458], [7.354, 4.807, 11.245], [8.068, 6.237, 11.488], [2.179, 4.853, 12.207], [1.345, 1.066, 10.53], [10.331, 5.324, 7.638], [4.218, 3.095, 10.812], [0.825, 5.166, 10.033], [8.756, 2.625, 9.426], [6.773, 3.292, 15.192], [3.7, 4.014, 5.959], [5.841, 8.648, 9.281], [9.066, 5.231, 16.673], [1.925, 7.387, 22.277], [5.422, 0.704, 23.804], [0.174, 1.017, 21.978], [5.421, 3.511, 23.742], [0.552, 7.57, 13.977], [8.925, 2.137, 22.272], [6.788, 4.069, 19.711], [7.106, 7.888, 18.026], [1.922, 0.704, 23.799], [5.218, 6.706, 18.31], [8.336, 6.255, 14.378], [5.426, 8.764, 23.75], [5.426, 7.388, 22.281], [9.87, 7.742, 16.652], [0.201, 2.663, 18.249], [3.675, 10.053, 23.376], [5.006, 4.974, 19.622], [0.176, 10.055, 23.374], [6.923, 2.601, 18.243], [3.674, 1.018, 21.984], [8.925, 5.952, 23.802], [5.42, 5.95, 23.804], [7.178, 8.796, 21.799], [2.598, 0.219, 17.085], [0.174, 6.27, 21.982], [8.764, 6.548, 18.285], [2.285, 7.546, 20.026], [1.923, 5.951, 23.797], [3.674, 6.271, 21.982], [1.921, 3.511, 23.737], [7.174, 6.272, 21.989], [6.567, 10.477, 17.725], [3.668, 3.541, 21.787], [0.172, 4.8, 23.366], [5.542, 10.324, 20.012], [0.174, 8.791, 21.796], [8.932, 10.204, 19.552], [0.057, 0.778, 19.406], [3.67, 4.801, 23.368], [5.423, 2.136, 22.275], [2.068, 10.252, 19.118], [5.407, 2.444, 20.126], [7.176, 10.054, 23.38], [2.098, 4.816, 19.8], [1.923, 2.136, 22.268], [7.89, 3.617, 16.69], [1.928, 8.762, 23.746], [8.923, 3.512, 23.74], [0.169, 3.542, 21.783], [10.147, 6.091, 15.07], [3.695, 9.248, 19.783], [0.105, 3.985, 19.784], [8.744, 4.787, 19.542], [7.172, 3.545, 21.789], [7.174, 1.022, 21.99], [8.926, 8.763, 23.754], [3.995, 1.312, 18.322], [5.362, 7.38, 16.112], [7.172, 4.802, 23.373], [7.317, 9.086, 19.674], [3.54, 3.332, 19.461], [3.702, 3.76, 17.542], [8.929, 0.705, 23.801], [3.041, 4.746, 15.963], [4.324, 8.727, 18.001], [1.802, 2.297, 20.158], [4.234, 10.271, 15.965], [2.977, 6.55, 15.012], [3.683, 8.794, 21.794], [5.382, 7.653, 20.097], [8.926, 7.39, 22.282], [4.686, 6.844, 14.515], [5.091, 2.624, 13.305], [9.416, 2.589, 15.955], [3.098, 6.303, 17.858], [0.256, 10.484, 17.43], [5.716, 1.167, 18.753], [10.343, 9.36, 16.149], [7.782, 0.488, 12.834], [7.295, 0.363, 11.132], [1.057, 4.587, 16.389], [9.335, 10.083, 14.923], [0.343, 6.075, 18.77], [0.518, 2.894, 16.522], [4.975, 4.97, 14.642], [1.727, 8.819, 13.767], [9.329, 2.265, 20.203], [5.872, 7.111, 13.129], [7.614, 7.007, 12.994], [8.299, 8.59, 12.955], [1.6, 9.42, 15.525], [6.876, 5.338, 17.985], [2.561, 3.627, 14.422], [8.626, 7.503, 20.084], [5.668, 9.356, 16.461]]}, "structure_after_r2SCAN": {"cell_angstrom": [10.5, 10.5, 29.0], "elements": "O O O O O Si O Si O O O O Si O Si O Si O Si O O O O Si O Si Si Si O Si O O O Si O Si Si O Si Si O O Si O O Si O Si O O O O O O O Si Si O O O O Si O O O O O O Si O O Si O Hf O O O O Hf Hf O O Hf O O Hf O O Hf O Hf O O O O O Hf O Hf O O O O O O O Hf O O O Hf Hf Hf O O Hf O Hf Hf O O O Hf Hf Hf O O O O O O Hf Hf Hf O O Hf O O O O O O Hf Ti O O O O Ge Ge O Ge O O O Ge O Ge O O Ge O O O O O Ti", "tags": "000101110101011001100000000101101110000000101101110011000101111110111101122221211211221121212222121122221221211221121212221111222112111211111212111111111111111111111111", "positions_angstrom": [[1.98, 3.914, 7.956], [7.871, 2.614, 8.073], [5.545, 5.747, 6.578], [7.039, 9.455, 10.107], [4.013, 0.08, 5.997], [1.876, 1.16, 12.075], [3.522, 5.545, 9.864], [1.684, 3.963, 13.182], [9.98, 6.447, 5.196], [2.262, 1.933, 16.078], [4.756, 4.007, 8.345], [7.168, 9.543, 14.814], [0.583, 4.335, 8.685], [4.894, 7.994, 10.383], [3.505, 8.36, 11.135], [0.914, 9.46, 8.935], [7.845, 2.907, 6.458], [1.207, 2.508, 12.643], [2.03, 10.5, 9.505], [8.814, 4.104, 5.937], [8.344, 1.584, 5.623], [6.611, 7.559, 8.255], [1.002, 4.284, 5.542], [5.262, 9.753, 6.614], [1.362, 9.98, 6.421], [8.335, 0.04, 6.145], [10.143, 5.045, 6.036], [2.373, 6.469, 18.803], [5.351, 8.254, 5.99], [6.182, 3.91, 13.818], [1.39, 10.3, 12.821], [2.798, 0.661, 8.249], [0.375, 4.709, 13.738], [8.374, 9.881, 13.789], [3.483, 1.232, 12.25], [9.176, 7.733, 5.834], [5.084, 4.227, 6.776], [10.095, 8.07, 7.131], [2.203, 3.553, 6.368], [0.196, 9.522, 7.486], [6.27, 3.27, 6.208], [4.989, 9.603, 8.201], [4.783, 2.086, 11.87], [9.394, 0.018, 7.4], [8.646, 1.213, 10.162], [4.706, 4.473, 9.852], [2.123, 1.965, 6.063], [2.196, 5.753, 10.737], [5.868, 1.212, 11.062], [6.103, 5.164, 10.257], [6.756, 10.362, 6.485], [8.835, 9.25, 5.216], [2.239, 7.352, 10.98], [3.585, 8.534, 12.815], [10.26, 2.956, 8.858], [2.582, 0.539, 6.65], [6.294, 7.138, 6.707], [3.08, 9.724, 10.433], [7.734, 7.048, 6.026], [7.059, 4.478, 12.604], [8.352, 3.816, 10.394], [7.45, 4.929, 11.097], [8.259, 6.317, 11.284], [2.365, 4.938, 12.092], [1.426, 1.108, 10.509], [10.331, 5.324, 7.638], [4.358, 3.273, 10.864], [0.869, 5.199, 10.009], [8.776, 2.621, 9.397], [7.111, 3.438, 15.032], [3.7, 4.014, 5.959], [5.884, 8.671, 9.251], [9.445, 5.352, 16.491], [2.372, 7.581, 22.028], [5.87, 0.898, 23.556], [0.622, 1.211, 21.73], [5.869, 3.705, 23.494], [0.838, 7.67, 13.825], [9.373, 2.331, 22.023], [7.228, 4.236, 19.48], [7.501, 8.046, 17.795], [2.37, 0.898, 23.551], [5.638, 6.838, 18.096], [8.616, 6.381, 14.188], [5.873, 8.958, 23.502], [5.873, 7.582, 22.033], [10.202, 7.898, 16.476], [0.588, 2.819, 18.014], [4.123, 10.246, 23.128], [5.436, 5.14, 19.419], [0.624, 10.248, 23.126], [7.374, 2.738, 18.029], [4.121, 1.212, 21.736], [9.372, 6.145, 23.553], [5.867, 6.144, 23.556], [7.626, 8.99, 21.551], [3.03, 0.34, 16.852], [0.622, 6.464, 21.734], [9.166, 6.72, 18.066], [2.729, 7.722, 19.789], [2.37, 6.144, 23.549], [4.121, 6.465, 21.733], [2.368, 3.705, 23.489], [7.621, 6.466, 21.741], [6.964, 10.636, 17.459], [4.115, 3.734, 21.539], [0.619, 4.994, 23.118], [5.981, 10.513, 19.777], [0.621, 8.985, 21.548], [9.323, 10.405, 19.346], [0.466, 0.95, 19.175], [4.118, 4.995, 23.12], [5.87, 2.33, 22.027], [2.49, 10.424, 18.88], [5.836, 2.616, 19.879], [7.623, 10.248, 23.132], [2.526, 4.996, 19.562], [2.37, 2.33, 22.02], [8.311, 3.723, 16.465], [2.375, 8.956, 23.497], [9.37, 3.706, 23.492], [0.617, 3.736, 21.535], [10.428, 6.22, 14.885], [4.13, 9.442, 19.553], [0.536, 4.164, 19.534], [9.17, 4.962, 19.324], [7.62, 3.739, 21.541], [7.622, 1.216, 21.742], [9.373, 8.957, 23.505], [4.43, 1.461, 18.062], [5.726, 7.456, 15.944], [7.62, 4.995, 23.125], [7.733, 9.258, 19.433], [3.968, 3.506, 19.23], [4.145, 3.949, 17.327], [9.376, 0.899, 23.553], [3.385, 4.931, 15.791], [4.739, 8.894, 17.781], [2.233, 2.477, 19.909], [4.629, 10.375, 15.696], [3.31, 6.731, 14.826], [4.13, 8.988, 21.546], [5.818, 7.837, 19.864], [9.373, 7.584, 22.034], [5.026, 6.991, 14.347], [5.343, 2.663, 13.271], [9.823, 2.704, 15.716], [3.5, 6.475, 17.619], [0.607, 10.645, 17.232], [6.147, 1.336, 18.505], [10.679, 9.514, 15.98], [7.944, 0.546, 12.728], [7.399, 0.395, 11.056], [1.425, 4.738, 16.245], [9.682, 10.203, 14.725], [0.764, 6.266, 18.541], [0.926, 3.029, 16.29], [5.244, 5.09, 14.496], [2.022, 8.901, 13.664], [9.761, 2.453, 19.971], [6.179, 7.295, 12.95], [7.917, 7.132, 12.791], [8.679, 8.683, 12.735], [1.951, 9.496, 15.399], [7.285, 5.493, 17.782], [2.828, 3.771, 14.288], [9.058, 7.694, 19.843], [6.046, 9.47, 16.271]]}, "run_times": ["melt and quench of 2 cells with the learned potential PET-MAD, 64 runs (168 atoms): 2,478 to 6,967 s each on 4 vCPUs (AMD EPYC, Intel Xeon).", "r²SCAN relaxation, 127 runs (168 atoms): 91 to 1,007 s each on 16 vCPUs (AMD EPYC, Intel Xeon).", "HSE06 single point, 4 runs (168 atoms): 656 to 1,028 s each on 16 vCPUs (AMD EPYC, Intel Xeon)."]}